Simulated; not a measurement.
{"formula": "NpI3Br", "space_group": "Cmcm", "property": "refractive index and optical absorption", "method": {"name": "r²SCAN+rVV10 by independent particles, moved to HSE06's gap, without excitons, local fields, phonons or spin–orbit coupling", "program": "dft", "known_error": "We have no test on magnets, and in our tests on 54 other crystals with direct gaps over 1.2 eV, it missed the refractive index measured below the gap by 3% on average."}, "notes": ["Spin–orbit coupling, which is left out, splits a partly filled f shell, and may change the gap and this spectrum markedly.", "The onsets share the error of HSE06's gap. We have no test on such magnets, and in our tests on four magnetic dioxides of actinides HSE06 missed the measured gap by 0.3 eV on average.", "The remaining notes are on the crystal's structure and ground state.", "A partly filled 5f shell has several states in r²SCAN, and a calculation can end in one that is up to 0.1 eV per atom above the lowest, with another gap and another ranking of the magnetic orders.", "The ground state's moments on neptunium are the spins alone, without the orbital moments that spin–orbit coupling brings. The real moments on neptunium, and their order, may be quite different, or they may vanish.", "r²SCAN puts the filled 5f levels of neptunium too high and the empty ones too low, so the real gap may be much wider than r²SCAN's, as it was by 1.5 to 2 eV in our tests of three dioxides.", "r²SCAN+rVV10 can choose the wrong magnetic order, or give one to a crystal that really has none."], "caution": "Some of these results are doubtful; see the notes after them.", "structure": {"cell": {"a": 4.418, "b": 17.664, "c": 10.995}, "sites": [["Np", "4c", 0, 0.1182, 0.25], ["I", "4c", 0, 0.9541, 0.25], ["I", "8f", 0, 0.3822, 0.5561], ["Br", "4c", 0, 0.2681, 0.25]], "relaxed_in": "r²SCAN+rVV10", "starting_structure": "a calculated one from the Alexandria database"}, "values": {"refractive_index_at_long_wavelengths": 2.17, "electronic_permittivity": 4.72, "refractive_index_at_589_nm": 2.51, "refractive_index_at_589_nm_by_polarisation": {"along a": 2.45, "along b": 2.79, "along c": 2.27}, "birefringence_at_long_wavelengths": 0.233, "birefringence_at_589_nm": 0.539, "abbe_number": null, "onset_of_direct_absorption_at_1_per_μm_eV": 2.07, "onset_above_band_gap_eV": 0.21, "onset_of_direct_absorption_at_10_per_μm_eV": 2.47, "direct_absorption_at_589_nm_per_μm": 1.8, "efficiency_of_an_ideal_solar_cell_0.5_μm_thick_by_direct_absorption_percent": 18.9}, "ground_state": {"method": "r²SCAN+rVV10", "program": "dft", "energy_above_hull_meV_per_atom": 94, "magnetic_order": "antiferromagnetic", "kind_of_order_is_decided_in_this_method": false}, "notes_on_the_results": {"notes": ["Every transition is moved up by 0.93 eV, which makes the least direct gap 1.93 eV, as in HSE06. The band gap in HSE06 is 1.86 eV, and without phonons nothing is absorbed between the two.", "The transition across r²SCAN+rVV10's least direct gap is forbidden or nearly so: its Kane energy 2|p|²/m is under 0.01 eV. The first transition at that point whose mean Kane energy is 1 eV or more lies 1.89 eV higher.", "Some polarisation reaches 1 per μm at 2.04 eV, and at 2.17 eV all of them do, a spread of 0.13 eV. By axis, it is first reached at 2.06 eV along a, 2.06 eV along b and 2.17 eV along c.", "Up to 9 eV, the mean ε₂, smoothed by 0.1 eV, has peaks of 2.8 at 2.6 eV, 4.5 at 5.2 eV and 3.3 at 6.3 eV.", "Light of 589 nm lies above the direct gap, so the index there is the real part of a complex one, which we haven't tested and which can change fast with the wavelength. The mean index rises by 0.2316 from 656 to 486 nm, for an Abbe number of 6.5, which doesn't count, since the crystal absorbs at or near those wavelengths.", "Sunlight (AM1.5G) offers 17.9 mA/cm² above the band gap of 1.86 eV, of which a film 500 nm thick on a mirror, with no reflection at its front, absorbs 13.2 by direct transitions. With only the radiative loss of a perfect absorber with that gap, a film's efficiency would be 18.9%.", "In a magnet one shift for all transitions is crude, and those within an ion's own shell, which colour many such crystals, are missing. Its magnetic order, with its orbitals, has less symmetry than the given structure, and so adds to any difference between polarisations. Domains, or warmth, would average that part out. Local fields would lower the index and the absorption most for light polarised perpendicular to its chains. With Np, spin–orbit coupling could lower the edge by anything from almost nothing to about 1.2 eV, and no value from this spectrum is corrected for that. If p, d or f levels of Np and I form a band edge, spin–orbit coupling mixes them, which can brighten a weak or forbidden transition, though not one that parity forbids, and can shrink the spread between polarisations. r²SCAN+rVV10 misplaces the f levels of Np, so the transitions from or to them are unreliable.", "The order of its spins splits polarisations that the given structure makes alike, so the spread of the onsets is unsure, and the birefringence may owe something to that order.", "The remaining notes are on the crystal's structure and ground state.", "The magnetic order is undecided, since the states that were compared may fill their orbitals differently.", "An earlier run with moments ended about 13 meV per atom below the ground state that is given, in a state of the electrons that the final runs didn't find again. So the crystal's energy is probably too high by about that, and the differences between its magnetic orders are in doubt.", "In its magnetic order, a distortion strains the crystal by up to 0.9% and shifts atoms by up to 0.02 Å, which is averaged out in the structure that is given."]}, "run_times": {"this_property": ["HSE06 single point with band energies, 2 runs (20 atoms, 8 k-points, bands at 5 k-points, spin-polarised): 14 to 20 min each on 32 vCPUs (Intel Xeon).", "PBEsol+U single point, 2 runs (20 atoms, 4 k-points, spin-polarised): 38 to 54 s each on 4 vCPUs (Intel Xeon).", "PBEsol+U search for the lowest filling of the orbitals (20 atoms, 4 k-points, spin-polarised, light settings): 9.0 min on 4 vCPUs (Intel Xeon).", "r²SCAN+rVV10 single point with independent-particle optics, 2 runs (20 atoms, 48 k-points, spin-polarised): 4.7 min (1 k-point for the optics, 85 empty bands) and 80 min (189 empty bands, k·p interpolation between the k-points) on 16 vCPUs (Intel Xeon).", "Together these used 41 vCPU-hours."]}}